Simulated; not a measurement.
{"material": "Fm-3m NdS(100) on Fm-3m TaC(100)", "family": "joints between two conductors", "design": {"substrate": "TaC", "film": "NdS", "fit": 1}, "method": "One abrupt interface between two stoichiometric slabs in vacuum, at 0 K, with the film strained to the substrate. Indices are on the axes of each space group's standard setting. Each crystal was relaxed beforehand in r²SCAN+rVV10 in VASP. The learned potential PET-MAD ranked its faces and endings, and with D3 chose the arrangement, and but for magnetic metals and some other magnets set the film's thinning and inner displacements and each slab's far face, which DFT holds as they are. r²SCAN+rVV10 in our DFT code (PAW, 480 eV, dipole correction) relaxed up to 6 Å on each side of the interface, and the same atoms of each slab alone, for up to three pairs of endings. The values are those of the pair with the highest work of separation less the cost of its two cuts, which is the potential's less what the bare slabs gain in DFT.", "check_against_measurements": {"summary": "The works were compared with published values for 30 pairs. The 6 pairs of solid elements, whose values rest on estimated surface energies, were 0.27 J/m² off (root mean square), but the 24 of a metal on a carbide, nitride or boride, mostly measured as liquid drops and then raised by 28% (the median by which the solid metals' calculated surface energies exceed their liquids' measured surface tensions), were 1.3 J/m² too high on average, and their differences hardly beat predicting none (1.15 against 1.26 J/m²). The work functions of 41 faces, nearly all of elements, were 0.31 eV off, and 0.11 eV too low on average. Works between other compounds, and the distance, are unchecked. About a fifth of the library was added after this comparison: most of its magnets, ordered alloys and semimetals, every crystal of over 24 atoms, and those with Pr, Nd or a noble gas.", "properties": {"work of separation": {"bar": "missed, with an error in a change of 1.18 J/m², against a bar of 0.45 and 1.44 for predicting no change", "least_change_taken_as_resolved": "1.45 J/m²"}, "contact potential": {"bar": "missed, with an error in a change of 0.41 eV, against a bar of 0.30 and 0.82 for predicting no change", "least_change_taken_as_resolved": "0.45 eV"}}}, "warnings": ["The 4f electrons of Nd are held in the core, as for a trivalent atom, by pslibrary's PAW files with an added f projector that was set by agreement with VASP.", "Nothing tests how far the two crystals would react in time, or whether this interface could be grown. Other faces, endings or oxygen contents can give very different values."], "substrate": {"formula": "TaC", "space_group": "Fm-3m", "lattice_lengths_A": [4.455, 4.455, 4.455], "face": "(100)", "cells_in_the_ending": 1, "outer_planes_before_relaxing": "TaC, TaC at 2.2 Å", "on_the_relaxed_bare_face": "each element's outermost atom lies at a depth of 0.0 Å for C and 0.2 Å for Ta", "bare_work_function_eV": 3.59}, "film": {"formula": "NdS", "space_group": "Fm-3m", "lattice_lengths_A": [5.735, 5.735, 5.735], "face": "(100)", "cells_in_the_ending": 1, "outer_planes_before_relaxing": "NdS, NdS at 2.9 Å", "on_the_relaxed_bare_face": "each element's outermost atom lies at a depth of 0.0 Å for S and 0.3 Å for Nd", "note": "The lattice lengths are the unstrained crystal's, and the bare levels the strained film's.", "bare_work_function_eV": 2.27}, "fit": "5 cells of NdS(100) on 8 of TaC(100), with [031] along [001], in 79.4 Å² and 146 atoms; the film is strained by −1.7% and −1.7% in the plane and +0.5% along its normal", "values": {"work_of_separation_J_per_m2": 1.07, "shortest_distance_across_A": 2.68, "contact_potential_eV": -1.32}, "standard_errors": {}, "definitions": {"work_of_separation_J_per_m2": "The energy to part the interface into two relaxed slabs, with the film still strained.", "shortest_distance_across_A": "The shortest distance between an atom of the substrate and one of the film.", "contact_potential_eV": "The film's work function less the substrate's, on the bare faces that join."}, "search": ["the learned potential PET-MAD, with D3's dispersion, relaxed 32 placings, and has a work of separation of 1.36 J/m² for this one", "TaC ends, before relaxing and in one cell of its face, in TaC, TaC at 2.2 Å", "NdS ends, before relaxing and in one cell of its face, in NdS, NdS at 2.9 Å", "the potential has no spin, and was given La in place of Nd"], "other_endings": [], "bonding": "shortest distance across 2.68 Å (Nd–C, the film's atom first); contacts within 1.17 times their covalent radii and 0.7 Å of both atoms' shortest: Nd–C 6.3 per nm² at 2.68–3.18 Å, S–Ta 1.3 per nm² at 3.07 Å, Nd–Ta 6.3 per nm² at 3.25–3.39 Å", "structure": {"cell_A": [[6.301, 6.301, 0.0], [-6.301, 6.301, 0.0], [0.0, 0.0, 40.32]], "symbols": "Ta C Ta C Ta C Ta C Ta C Ta C Ta C Ta C Ta C Ta C Ta C Ta C Ta C Ta C Ta C Ta C Ta C Ta C Ta C Ta C Ta C Ta C Ta C Ta C Ta C Ta C Ta C Ta C Ta C Ta C Ta C Ta C Ta C Ta C Ta C Ta C Ta C Ta C Ta C Ta C Ta C Ta C Ta C Ta C Ta C Ta C Ta C Ta C Nd S Nd S Nd S Nd S Nd S Nd S Nd S Nd S Nd S Nd S Nd S Nd S Nd S Nd S Nd S Nd S Nd S Nd S Nd S Nd S Nd S Nd S Nd S Nd S Nd S", "substrate_atoms": 96, "positions_from_the_learned_potential_A": [[-1.57, 4.73, 7.16], [-3.15, 6.3, 6.94], [-3.15, 3.15, 9.3], [-1.57, 4.73, 9.22], [-1.58, 4.73, 11.47], [-0.0, 3.15, 11.47], [3.15, 9.44, 13.72], [-1.58, 4.72, 13.69], [-1.56, 4.72, 15.9], [-3.12, 3.14, 15.97], [-3.1, 3.16, 18.06], [-1.56, 4.74, 18.35], [-1.57, 7.88, 7.16], [-3.15, 9.45, 6.94], [-3.15, 6.3, 9.3], [-1.57, 7.88, 9.22], [-1.58, 7.88, 11.47], [-0.0, 6.3, 11.47], [-3.15, 6.3, 13.69], [-1.57, 7.88, 13.67], [-1.55, 7.91, 15.87], [-3.12, 6.31, 15.89], [-3.11, 6.37, 17.92], [-1.6, 7.93, 18.26], [-4.72, 7.88, 7.16], [0.0, 3.15, 6.94], [-6.3, 6.3, 9.3], [-4.72, 7.88, 9.22], [1.58, 1.58, 11.47], [-3.15, 6.3, 11.47], [-0.0, 12.59, 13.7], [1.57, 1.57, 13.64], [-4.73, 7.86, 15.81], [0.02, 12.58, 15.9], [-6.23, 6.28, 17.95], [-4.71, 7.87, 18.15], [1.58, 4.73, 7.16], [0.0, 6.3, 6.94], [0.0, 3.15, 9.3], [1.58, 4.73, 9.22], [1.58, 4.73, 11.47], [3.15, 3.15, 11.47], [-0.0, 3.16, 13.69], [1.58, 4.73, 13.67], [1.53, 4.74, 15.88], [-0.02, 3.12, 15.89], [0.0, 3.07, 17.94], [1.53, 4.7, 18.27], [1.58, 7.88, 7.16], [0.0, 9.45, 6.94], [0.0, 6.3, 9.3], [1.58, 7.88, 9.22], [1.58, 7.88, 11.47], [3.15, 6.3, 11.47], [0.0, 6.3, 13.71], [1.57, 7.88, 13.7], [1.58, 7.89, 15.95], [-0.01, 6.32, 15.93], [-0.02, 6.31, 18.01], [1.57, 7.89, 18.32], [-4.72, 4.73, 7.16], [-6.3, 6.3, 6.94], [0.0, 9.45, 9.3], [-4.72, 4.73, 9.22], [1.58, 11.03, 11.47], [3.15, 9.45, 11.47], [0.0, 9.46, 13.71], [-4.72, 4.72, 13.69], [-4.69, 4.7, 15.91], [0.01, 9.47, 15.95], [-0.02, 9.48, 18.03], [-4.68, 4.75, 18.29], [-1.57, 11.03, 7.16], [3.15, 6.3, 6.94], [-3.15, 9.45, 9.3], [-1.57, 11.03, 9.22], [4.73, 4.73, 11.47], [-0.0, 9.45, 11.47], [-3.15, 9.45, 13.68], [4.72, 4.73, 13.69], [4.73, 4.74, 15.9], [3.13, 3.17, 15.88], [3.08, 3.16, 17.9], [4.71, 4.72, 18.36], [-1.57, 1.58, 7.16], [-3.15, 3.15, 6.94], [3.15, 6.3, 9.3], [-1.57, 1.58, 9.22], [4.73, 7.88, 11.47], [6.3, 6.3, 11.47], [3.15, 6.31, 13.72], [4.72, 7.87, 13.69], [4.7, 7.83, 15.92], [3.12, 6.28, 15.96], [3.12, 6.26, 18.04], [4.75, 7.83, 18.28], [-3.69, 5.56, 33.1], [-2.43, 3.04, 33.38], [-2.43, 3.03, 30.27], [-3.7, 5.55, 30.25], [-3.7, 5.55, 27.3], [-2.44, 3.03, 27.3], [-2.44, 3.03, 24.34], [0.09, 4.29, 24.23], [-3.79, 5.5, 20.9], [-2.44, 3.07, 21.46], [0.09, 4.3, 33.1], [1.35, 1.77, 33.38], [1.35, 1.77, 30.27], [0.08, 4.29, 30.25], [0.09, 4.29, 27.3], [1.35, 1.77, 27.3], [1.35, 1.77, 24.35], [-2.44, 9.33, 24.23], [0.12, 4.36, 20.86], [1.36, 1.8, 21.51], [1.35, 8.08, 33.1], [2.61, 5.56, 33.38], [2.61, 5.55, 30.27], [1.34, 8.07, 30.25], [1.35, 8.07, 27.3], [2.61, 5.55, 27.3], [2.61, 5.55, 24.35], [5.13, 6.82, 24.24], [1.35, 8.04, 20.96], [2.66, 5.54, 21.48], [5.13, 6.82, 33.1], [0.09, 10.6, 33.38], [0.09, 10.59, 30.27], [5.13, 6.81, 30.25], [5.13, 6.81, 27.3], [0.09, 10.59, 27.3], [0.08, 10.59, 24.37], [-3.7, 5.55, 24.23], [5.11, 6.89, 20.87], [0.06, 10.59, 21.52], [-2.43, 9.34, 33.1], [-1.17, 6.82, 33.38], [-1.17, 6.81, 30.27], [-2.44, 9.33, 30.25], [-2.44, 9.33, 27.3], [-1.17, 6.81, 27.3], [-1.17, 6.81, 24.36], [1.35, 8.07, 24.24], [-2.35, 9.3, 20.9], [-1.21, 6.78, 21.52]], "relaxed_positions_A": [[-1.57, 4.73, 7.16], [-3.15, 6.3, 6.94], [-3.15, 3.15, 9.3], [-1.57, 4.73, 9.22], [-1.58, 4.73, 11.47], [0.0, 3.15, 11.47], [3.16, 9.48, 13.78], [-1.58, 4.72, 13.69], [-1.51, 4.71, 15.92], [-3.14, 3.14, 15.98], [-3.12, 3.17, 18.11], [-1.53, 4.72, 18.28], [-1.57, 7.88, 7.16], [-3.15, 9.45, 6.94], [-3.15, 6.3, 9.3], [-1.57, 7.88, 9.22], [-1.58, 7.88, 11.47], [0.0, 6.3, 11.47], [-3.14, 6.27, 13.73], [-1.58, 7.88, 13.67], [-1.5, 7.88, 15.86], [-3.13, 6.3, 15.92], [-3.09, 6.34, 17.97], [-1.58, 7.9, 18.17], [-4.72, 7.88, 7.16], [0.0, 3.15, 6.94], [-6.3, 6.3, 9.3], [-4.72, 7.88, 9.22], [1.58, 1.58, 11.47], [-3.15, 6.3, 11.47], [0.0, 12.56, 13.74], [1.58, 1.57, 13.67], [-4.78, 7.84, 15.85], [0.01, 12.59, 15.95], [-6.24, 6.28, 18.03], [-4.69, 7.85, 18.14], [1.58, 4.73, 7.16], [0.0, 6.3, 6.94], [0.0, 3.15, 9.3], [1.58, 4.73, 9.22], [1.58, 4.73, 11.47], [3.15, 3.15, 11.47], [0.0, 3.19, 13.74], [1.59, 4.72, 13.68], [1.5, 4.74, 15.89], [-0.0, 3.12, 15.94], [0.04, 3.08, 18.02], [1.55, 4.69, 18.23], [1.58, 7.88, 7.16], [0.0, 9.45, 6.94], [0.0, 6.3, 9.3], [1.58, 7.88, 9.22], [1.58, 7.88, 11.47], [3.15, 6.3, 11.47], [-0.0, 6.27, 13.74], [1.59, 7.88, 13.71], [1.55, 7.88, 15.94], [0.01, 6.31, 15.95], [-0.01, 6.32, 18.04], [1.57, 7.89, 18.31], [-4.72, 4.73, 7.16], [-6.3, 6.3, 6.94], [0.0, 9.45, 9.3], [-4.72, 4.73, 9.22], [1.58, 11.03, 11.47], [3.15, 9.45, 11.47], [0.01, 9.49, 13.75], [-4.71, 4.72, 13.69], [-4.75, 4.71, 15.91], [0.01, 9.45, 15.96], [-0.04, 9.48, 18.04], [-4.68, 4.75, 18.28], [-1.57, 11.03, 7.16], [3.15, 6.3, 6.94], [-3.15, 9.45, 9.3], [-1.57, 11.03, 9.22], [4.73, 4.73, 11.47], [0.0, 9.45, 11.47], [-3.15, 9.48, 13.72], [4.71, 4.72, 13.68], [4.78, 4.75, 15.89], [3.15, 3.14, 15.9], [3.13, 3.13, 17.95], [4.7, 4.71, 18.24], [-1.57, 1.58, 7.16], [-3.15, 3.15, 6.94], [3.15, 6.3, 9.3], [-1.57, 1.58, 9.22], [4.73, 7.88, 11.47], [6.3, 6.3, 11.47], [3.15, 6.26, 13.76], [4.71, 7.87, 13.7], [4.76, 7.84, 15.93], [3.14, 6.29, 15.96], [3.11, 6.25, 18.06], [4.73, 7.83, 18.29], [-3.92, 5.74, 32.74], [-2.66, 3.22, 33.01], [-2.66, 3.21, 29.91], [-3.92, 5.73, 29.89], [-3.92, 5.73, 26.94], [-2.66, 3.21, 26.94], [-2.67, 3.2, 24.04], [-0.14, 4.47, 23.98], [-4.06, 5.72, 21.04], [-2.72, 3.24, 21.15], [-0.14, 4.48, 32.74], [1.12, 1.96, 33.01], [1.12, 1.95, 29.91], [-0.14, 4.47, 29.89], [-0.14, 4.47, 26.94], [1.12, 1.95, 26.94], [1.1, 1.96, 24.06], [-2.67, 9.5, 24.07], [-0.15, 4.54, 20.92], [1.14, 2.01, 21.27], [1.12, 8.26, 32.74], [2.38, 5.74, 33.01], [2.38, 5.73, 29.91], [1.12, 8.25, 29.89], [1.12, 8.25, 26.94], [2.38, 5.73, 26.94], [2.38, 5.74, 24.05], [4.9, 6.99, 23.99], [1.11, 8.15, 20.93], [2.46, 5.72, 21.19], [4.9, 7.0, 32.74], [-0.14, 10.78, 33.01], [-0.14, 10.77, 29.91], [4.9, 6.99, 29.89], [4.9, 6.99, 26.94], [-0.14, 10.77, 26.94], [-0.14, 10.76, 24.04], [-3.92, 5.73, 24.02], [4.94, 7.08, 20.91], [-0.17, 10.73, 21.22], [-2.66, 9.52, 32.74], [-1.4, 7.0, 33.01], [-1.4, 6.99, 29.91], [-2.66, 9.51, 29.89], [-2.66, 9.51, 26.94], [-1.4, 6.99, 26.94], [-1.4, 6.98, 24.05], [1.12, 8.25, 24.0], [-2.61, 9.49, 21.21], [-1.47, 6.98, 21.26]], "largest_force_eV_per_A": 0.065}, "run_times": ["structure search with the learned potential PET-MAD and D3 (146 atoms): 298 s on 16 vCPUs (AMD EPYC).", "r²SCAN+rVV10 relaxation of a slab in our DFT code, 4 runs (50 to 146 atoms): 42 to 836 s each on 16 vCPUs (AMD EPYC, Intel Xeon).", "r²SCAN+rVV10 single point of a slab in our DFT code, 3 runs (50 to 146 atoms): 28 to 347 s each on 16 vCPUs (AMD EPYC)."]}